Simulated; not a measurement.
{"step": "Al(CH3)Cl* → AlCl* + CH3*", "face": "Mo(111)", "about": "Part of a network of reactions for the thermal atomic layer deposition of Mo on itself. The slab was cut from the crystal at rev-vdW-DF2's lattice (a = 3.149 Å), and is 9.7 Å thick, with its lowest 50% of atoms held. In rev-vdW-DF2 its surface energy is 8% above that of the lowest face that was tried, (110). In rev-vdW-DF2's tests of this slab with Cl, CO and an adatom, a finer k-mesh than the energies' moved an energy of adsorption by up to 0.03 eV (1.5%), a wider cell (where the site was the same) by 0.010 eV (0.6%), and more held layers by 0.06 eV (3.7%), where the percentages are of those energies' mean size.", "method": "Plane-wave PAW DFT in our DFT code. rev-vdW-DF2 made the structures and vibrations, from starts that learned potentials proposed, and r²SCAN+rVV10, optB88-vdW and RPBE are single points on those structures. optB88-vdW is close kin to rev-vdW-DF2, so their agreement shows little, and RPBE has no dispersion, so it binds large fragments too weakly. A star marks what is adsorbed. Each fragment is alone in its cell on a clean face, where a film that grows is crowded and rough. Energies are electronic, with no zero-point energy unless they say so. The slab is Mo84, with its lowest 42 atoms held, in a cell of 1.20 nm² by 25 Å, with a dipole correction. Its k-mesh is 2×2 shifted for structures and 3×3 shifted for energies, which are extrapolated from a Gaussian smearing of 0.2 eV. Each energy had a search for lower electronic states. rev-vdW-DF2's also tested for a magnet, and the other methods have spin only where it found one. Wavenumbers are with the slab held still, so by the reduced mass the stretch of a bond to one of its atoms is too low, by up to about half where that atom is much the lighter. Reactants and products are each at their lowest found, and apart, from runs that aren't among those timed here. Atoms count as bonded within 1.22 times the sum of their covalent radii plus 0.1 Å, and hollows of different stacking aren't told apart.", "search": "The learned potential PET-MAD began 18 scans and 40 guesses with the bonds half made, and refined the lowest, which it also tried at 24 other places. Another learned potential climbed from 32 copies of the lowest tops. DFT tried 2 of the lowest paths, and a lower one may exist. Moves between sites and conformers are taken to be faster than the step. One calculator jumped between all these structures, which is the likely cause of any warning on its trajectory's energy.", "known_errors": ["Against 15 barriers of small molecules on Ru, Rh, Ir and NiAl, derived from measurements (three are those of functionals that match molecular beams, one of them RPBE), the mean absolute error was 0.41 eV (46% of the mean size) in rev-vdW-DF2, 0.50 (55%) in r²SCAN+rVV10, 0.35 (39%) in optB88-vdW and 0.16 (18%) in RPBE. On average rev-vdW-DF2 put the 7 from the gas 0.56 eV (77%) too low, the 5 splittings on the surface 0.29 eV (31%) too low and the 3 recombinations 0.28 eV (22%) too high. In rev-vdW-DF2, 29 differences between them of over 0.2 eV (0.87 on average) were 58% off, and 86% had the right sign. So rev-vdW-DF2 missed our pass mark (0.2 eV and 25%, with differences under 50% off and 85% right in sign). RPBE met it. Trends between faces are barely tested. No measured case had a halogen, a precursor or a large ligand, or was on Mo or a silicide.", "In all 26 whole reactions that were checked against tabulated enthalpies (of metal halides, carbonyls and RuO₄), all four methods put the way from the gaseous precursor to the film too far uphill, by a mean 1.6 to 1.9 eV a molecule (47% to 57% of the mean size). Their spread doesn't show this error, and how it's shared among the steps is unknown.", "A random 162 steps were searched again on PET-MAD alone, about three times as hard and from another seed. In rev-vdW-DF2 its top was over 0.1 eV lower (about 14% of a typical barrier) in 24, and that much higher in 11. Only 10 of the lower ones were converged saddles that lead to the products, and those were at most 0.5 eV lower.", "As a test of the program alone, VASP made r²SCAN+rVV10 single points on the same structures for 1099 steps of smaller fragments without spin. Its barriers differed from our DFT code's by a mean 0.004 eV (0.6% of their mean size), and by at most 0.03."], "outcome": "The top is a saddle that was converged on DFT's forces, with a negative curvature along its mode. DFT relaxations from its two sides gave the structures before and after it. Those could stop at 0.05 eV/Å, so either may be a shelf and no true minimum.", "top_above_the_reactants_eV": {"rev-vdW-DF2": 0.44, "r²SCAN+rVV10": 0.53, "optB88-vdW": 0.4, "RPBE": 0.37, "range": "0.16 eV, 37% of their mean size (0.13 eV without RPBE)"}, "reaction_energy_eV": {"rev-vdW-DF2": -0.04, "r²SCAN+rVV10": -0.05, "optB88-vdW": -0.02, "RPBE": 0.03, "range": "0.08 eV, of values near zero (0.03 eV without RPBE)", "signs": "too near zero to tell"}, "rates": {"about": "By transition-state theory, at kT/h over the highest in free energy of the top and the two sides, with no tunnelling, diffusion or count of equivalent paths. Where two fragments meet, a constant is per site, and is to be multiplied by both coverages. The adsorbate's atoms vibrate harmonically on a rigid slab, with imaginary modes and those under 50 cm⁻¹ raised to that, which understates the entropy of what is loosely bound.", "°C": [200, 300, 400], "forward": {"rev-vdW-DF2_zero_point_change_to_the_top_eV": -0.04, "rev-vdW-DF2_prefactor_over_the_top_at_300_°C_per_s": "2.7e+13", "log10_rate_constant_per_s": {"rev-vdW-DF2": [9.1, 9.9, 10.5], "r²SCAN+rVV10": [8.2, 9.1, 9.8], "optB88-vdW": [9.5, 10.3, 10.8], "RPBE": [9.9, 10.5, 11.0], "range": [1.7, 1.4, 1.2], "range_without_RPBE": [1.3, 1.2, 1.0]}}, "backward": {"rev-vdW-DF2_zero_point_change_to_the_top_eV": -0.01, "rev-vdW-DF2_prefactor_over_the_top_at_300_°C_per_s": "2.3e+13", "log10_rate_constant_per_s": {"rev-vdW-DF2": [8.3, 9.3, 9.9], "r²SCAN+rVV10": [7.2, 8.4, 9.2], "optB88-vdW": [8.9, 9.8, 10.4], "RPBE": [9.8, 10.5, 11.0], "range": [2.6, 2.1, 1.8], "range_without_RPBE": [1.7, 1.4, 1.2]}}}, "in_rev-vdW-DF2": {"apart": {"Al(CH3)Cl*": "Al to 7 Mo; C to 1 Mo; Cl to 1 Mo", "AlCl*": "Al to 7 Mo; Cl to 1 Mo", "CH3*": "C to 3 Mo"}, "along_the_path": {"before": {"eV_against_the_top_on_the_structures_mesh": -0.44, "parting_Al1–C2_Å": 2.17, "bonded": "Al to 7 Mo; C to 1 Mo; Cl to 1 Mo"}, "top": {"eV_against_the_top_on_the_structures_mesh": 0.0, "parting_Al1–C2_Å": 3.57, "bonded": "Al to 7 Mo; C to 1 Mo; Cl to 1 Mo"}, "after": {"eV_against_the_top_on_the_structures_mesh": -0.47, "parting_Al1–C2_Å": 4.31, "bonded": "Al to 7 Mo; C to 2 Mo; Cl to 1 Mo"}}, "at_the_top": {"bonds_to_the_slab_Å": {"Al1–Mo(s)": [2.62, 2.71, 2.8, 2.84, 2.97, 3.04, 3.11], "C2–Mo(s)": [2.17], "Cl6–Mo(s)": [2.53]}, "own_bonds_Å": {"C2–H3": 1.1, "C2–H4": 1.11, "C2–H5": 1.1, "Al1–Cl6": 2.34}, "bader_charge_e": -0.33, "bader_charges_e": {"Al1": 0.85, "C2": -0.41, "H3": -0.01, "H4": 0.0, "H5": 0.0, "Cl6": -0.76}, "work_function_eV": {"clean": 4.27, "with_it": 4.5}, "d_band_centre_of_the_bonded_atoms_when_clean_eV": -0.17, "largest_move_of_a_slab_atom_Å": 0.2, "wavenumbers_cm-1": "110i 57 75 86 106 172 184 230 346 407 427 459 1085 1346 1362 2893 2965 2988", "structure_Å": "Al1 0.00 0.00 1.00; C2 -0.91 3.22 2.24; H3 -0.98 4.31 2.41; H4 -0.01 2.86 2.76; H5 -1.79 2.74 2.68; Cl6 1.81 -0.15 2.47; Mo(s) 0.09 0.05 -1.61; Mo(s) 0.91 -2.36 -0.69; Mo(s) 1.72 1.96 -0.70; Mo(s) -2.41 0.54 -0.65; Mo(s) 2.66 -0.46 0.11; Mo(s) -1.62 -1.93 0.02; Mo(s) -0.79 2.56 0.17"}}, "run_times": ["a search for a fragment's poses with the learned potential PET-MAD (90 atoms): 469 s on 16 vCPUs (AMD EPYC).", "a search for a step's saddles with the learned potential PET-MAD (90 atoms): 1,314 s on 16 vCPUs (Intel Xeon).", "rev-vdW-DF2 search for a saddle and its ends in our DFT code, with the learned potential PET-MAD choosing the steps (90 atoms): 856 s on 16 vCPUs (AMD EPYC).", "rev-vdW-DF2 relaxation of a slab in our DFT code (84 atoms): 71 s on 16 vCPUs (Intel Xeon).", "rev-vdW-DF2 single point on a slab in our DFT code, with a search for lower electronic states, 3 runs (84 to 90 atoms): 55 to 929 s each on 16 vCPUs (AMD EPYC, Intel Xeon).", "r²SCAN+rVV10 single point on a slab in our DFT code, with a search for lower electronic states, 2 runs (84 to 90 atoms): 183 to 207 s each on 16 vCPUs (AMD EPYC).", "optB88-vdW single point on a slab in our DFT code, with a search for lower electronic states, 2 runs (84 to 90 atoms): 81 to 86 s each on 16 vCPUs (Intel Xeon).", "RPBE single point on a slab in our DFT code, with a search for lower electronic states, 2 runs (84 to 90 atoms): 111 to 168 s each on 16 vCPUs (AMD EPYC, Intel Xeon).", "searches for saddles and their ends with a learned potential, and not DFT (90 atoms): 25 s on one shared H100.", "rev-vdW-DF2 force constants of an adsorbate by finite differences in our DFT code (90 atoms): 1,974 s on 16 vCPUs (Intel Xeon)."]}